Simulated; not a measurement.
{"material": "Hf₃Rh₅ on Ge(110)", "family": "metallic compounds on silicon and germanium", "design": {"semiconductor": "Ge", "face": "(110)", "contact": "Hf3Rh5"}, "name": "Hf₃Rh₅ on Ge(110)", "semiconductor": "Ge", "semiconductor_face": "(110)", "contact": "Hf3Rh5", "contact_structure": "relaxed from COD 1523697", "contact_space_group": "Pbam", "spin": "none, so any magnetic order is left out", "terminating_element": null, "segregated_element": null, "method": "Periodic cells of alternating semiconductor and contact, each with two interfaces and its own orientation of the contact, which takes the strain. The learned potential PET-MAD chose each cell's endings and arrangement. Our DFT code then relaxed all but the semiconductor's middle in r²SCAN (PAW, 480 eV). A barrier joins r²SCAN's Fermi level to the bulk's HSE06 band edges through the electrostatic potential in that middle, with spin–orbit coupling in the valence edge. It and the interface energy are means of the cell's two interfaces. The interface energy is against the bulk semiconductor and the strained contact, whose strain energy is the learned potential's, at the chemical potentials given, which are in the middle of any range that is left free, and against the pure element for any added atoms. That with no reservoir has each cell at the potentials that favour it least, of those that the two crystals allow. A relaxation has settled once its forces are under 0.12 eV/Å and the next step promises under 0.03 eV, or once they are under 0.35 eV/Å and two steps have gained under 0.03 eV.", "check_against_measurements": {"summary": "This method failed its comparison with measurements on such contacts. Against published barriers of 12 compound contacts on Si and Ge, half of them sputtered nitrides and most with one reading, it was 0.30 eV off (root mean square). The difference between two contacts was 0.36 eV off, which is worse than the 0.26 eV of predicting none, and had the right sign in only 7 of 18 pairs that differ by 0.2 eV or more. Three of the nitrides, including the worst miss, had an amorphous layer at the interface, which the calculation lacks, but it fails without them too. SiGe and interface energies are unchecked. So these values are this method's, and aren't known to be a real contact's.", "properties": {}}, "known_limit": "In the comparison with measurements, six of the seven contacts on Ge whose electron barriers were calculated under 0.35 eV measure 0.49 to 0.60 eV. So a low calculated electron barrier on Ge, or a high one for holes, is probably not a real contact's.", "notes": ["every interface is clean and at 0 K; the search lets the outer 3 to 4 Å of each crystal mix, which for a reactive metal can take up most or all of the contact, as that may be only 11 Å thick", "the search is short and can miss the lowest arrangement, and the barriers have no image lowering or band bending", "the k-mesh is shifted to leave out the zone's centre, so states at a band's very edge aren't sampled; a negative barrier means that the Fermi level lies in the band, and its size is rough", "VASP supplied the band edges' small steps from the k-mesh to the true extrema, and the spin–orbit shift"], "electron_barrier_eV": 0.47, "hole_barrier_eV": 0.18, "hse06_band_gap_eV": 0.65, "interface_energy_J_per_m2": 0.3, "interface_energy_with_no_reservoir_J_per_m2": 0.75, "values_are": "means over the cells", "cells_without_a_result": 0, "barrier_standard_error_eV": 0.1, "barrier_standard_error_is": "from the 0.14 eV by which such a contact's cells usually scatter", "chemical_potentials_against_the_elements_eV": {"Ge": 0.0, "Hf": -1.26, "Rh": -0.76}, "cells": [{"contact_face": "(010)", "contact_strains_percent": [1.8, -5.9], "area_angstrom2": 45.6, "formula": "Ge52Hf22Rh40", "electron_barrier_eV": 0.46, "hole_barrier_eV": 0.19, "interface_energy_J_per_m2": 0.1, "k_mesh": [4, 4, 1], "largest_force_eV_per_angstrom": 0.054, "relaxation_settled": true, "thickest_mixed_layer_angstrom": 0.3, "contact_atoms": 62, "contact_atoms_over_3.6_angstrom_from_the_semiconductors": 44, "structure_from_the_learned_potential": {"lattice_angstrom": [[4.013, 5.676, 0.0], [-4.013, 5.676, 0.0], [1.981, 0.98, 47.167]], "species": ["Rh", "Rh", "Hf", "Hf", "Rh", "Rh", "Rh", "Rh", "Hf", "Hf", "Rh", "Rh", "Ge", "Ge", "Ge", "Ge", "Ge", "Ge", "Ge", "Ge", "Ge", "Ge", "Ge", "Ge", "Ge", "Ge", "Ge", "Ge", "Ge", "Ge", "Ge", "Ge", "Ge", "Ge", "Ge", "Ge", "Ge", "Ge", "Ge", "Ge", "Ge", "Ge", "Ge", "Ge", "Ge", "Ge", "Ge", "Ge", "Ge", "Ge", "Ge", "Ge", "Ge", "Ge", "Ge", "Ge", "Ge", "Ge", "Ge", "Ge", "Ge", "Ge", "Rh", "Rh", "Ge", "Ge", "Rh", "Rh", "Hf", "Hf", "Rh", "Rh", "Rh", "Rh", "Hf", "Hf", "Rh", "Rh", "Hf", "Hf", "Rh", "Rh", "Rh", "Rh", "Hf", "Hf", "Rh", "Rh", "Rh", "Rh", "Hf", "Hf", "Rh", "Rh", "Hf", "Hf", "Rh", "Rh", "Rh", "Rh", "Hf", "Hf", "Rh", "Rh", "Rh", "Rh", "Hf", "Hf", "Rh", "Rh", "Hf", "Hf", "Rh", "Rh"], "cartesian_positions_angstrom": [[0.001, 2.711, -17.474], [0.001, 8.387, -17.474], [0.001, 5.701, -17.136], [0.001, 0.025, -17.136], [-2.006, 4.246, -15.996], [2.007, 4.246, -15.996], [-2.007, 7.128, -15.956], [2.006, 7.128, -15.956], [-0.002, 8.561, -14.779], [-0.002, 2.886, -14.779], [-0.002, 5.626, -14.373], [-0.002, 11.302, -14.373], [-2.008, 6.625, -13.562], [2.005, 6.625, -13.562], [0.002, 4.368, -12.229], [0.002, 10.044, -12.229], [-2.005, 2.873, -11.984], [2.008, 2.873, -11.984], [0.003, 5.669, -10.094], [4.017, 5.669, -10.094], [2.01, 7.103, -10.011], [-2.002, 7.104, -10.011], [0.001, 9.945, -8.054], [0.001, 4.269, -8.054], [-2.006, 2.843, -8.013], [2.007, 2.843, -8.012], [-2.007, 7.095, -6.02], [2.007, 7.095, -6.02], [-4.013, 5.676, -6.02], [0.0, 5.676, -6.02], [0.0, 9.932, -4.013], [0.0, 4.257, -4.013], [-2.007, 8.514, -4.013], [-2.007, 2.838, -4.013], [-2.007, 7.095, -2.007], [2.007, 7.095, -2.007], [-4.013, 5.676, -2.007], [0.0, 5.676, -2.007], [0.0, 9.932, 0.0], [0.0, 4.257, 0.0], [-2.007, 8.514, 0.0], [-2.007, 2.838, 0.0], [-2.007, 7.095, 2.007], [2.007, 7.095, 2.007], [-4.013, 5.676, 2.007], [0.0, 5.676, 2.007], [0.0, 9.932, 4.013], [0.0, 4.257, 4.013], [-2.007, 8.514, 4.013], [-2.007, 2.838, 4.013], [-2.007, 7.095, 6.02], [2.007, 7.095, 6.02], [-4.013, 5.676, 6.02], [0.0, 5.676, 6.02], [0.04, 4.213, 7.971], [-0.046, 9.903, 7.981], [-2.006, 8.409, 8.067], [1.998, 8.564, 8.083], [0.748, 5.324, 10.012], [3.333, 5.335, 10.06], [-2.019, 7.338, 10.355], [1.978, 7.718, 10.413], [-0.006, 1.438, 11.604], [-0.036, 7.015, 11.62], [-0.076, 9.518, 11.92], [0.03, 3.954, 11.937], [-2.023, 2.987, 12.824], [1.976, 2.904, 12.96], [-2.052, 5.8, 13.216], [2.012, 5.809, 13.25], [-0.001, 7.172, 14.393], [-0.042, 1.504, 14.399], [-0.023, 10.024, 14.448], [-0.02, 4.356, 14.454], [1.983, 8.54, 15.594], [-2.026, 8.532, 15.616], [-2.026, 5.842, 15.923], [1.984, 5.835, 15.945], [-0.029, 4.775, 17.234], [-0.014, 10.456, 17.233], [-0.027, 1.924, 17.225], [-0.017, 7.601, 17.223], [1.985, 3.686, 18.458], [-2.03, 3.677, 18.462], [1.984, 6.693, 18.866], [-2.028, 6.7, 18.865], [-0.025, 5.242, 19.956], [-0.02, 10.918, 19.955], [-0.023, 2.403, 20.086], [-0.024, 8.078, 20.086], [1.983, 3.858, 21.181], [-2.03, 3.857, 21.184], [1.984, 6.519, 21.585], [-2.029, 6.519, 21.584], [-0.022, 1.93, 22.816], [-0.023, 7.606, 22.816], [-0.024, 4.768, 22.818], [-0.024, 10.443, 22.818], [1.982, 3.017, 24.051], [1.982, 8.692, 24.051], [1.984, 5.677, 24.449], [-2.029, 5.677, 24.449], [-0.024, 7.129, 25.545], [-0.024, 1.453, 25.545], [-0.023, 4.29, 25.685], [-0.024, 9.965, 25.685], [-2.03, 8.514, 26.766], [1.984, 8.514, 26.766], [1.983, 5.851, 27.177], [-2.03, 5.85, 27.178], [-0.024, 4.762, 28.411], [-0.024, 10.438, 28.411], [-0.024, 1.928, 28.406], [-0.024, 7.604, 28.406]]}, "structure_relaxed_in_r2scan": {"lattice_angstrom": [[4.013, 5.676, 0.0], [-4.013, 5.676, 0.0], [1.984, 1.025, 47.15]], "species": ["Rh", "Rh", "Hf", "Hf", "Rh", "Rh", "Rh", "Rh", "Hf", "Hf", "Rh", "Rh", "Ge", "Ge", "Ge", "Ge", "Ge", "Ge", "Ge", "Ge", "Ge", "Ge", "Ge", "Ge", "Ge", "Ge", "Ge", "Ge", "Ge", "Ge", "Ge", "Ge", "Ge", "Ge", "Ge", "Ge", "Ge", "Ge", "Ge", "Ge", "Ge", "Ge", "Ge", "Ge", "Ge", "Ge", "Ge", "Ge", "Ge", "Ge", "Ge", "Ge", "Ge", "Ge", "Ge", "Ge", "Ge", "Ge", "Ge", "Ge", "Ge", "Ge", "Rh", "Rh", "Ge", "Ge", "Rh", "Rh", "Hf", "Hf", "Rh", "Rh", "Rh", "Rh", "Hf", "Hf", "Rh", "Rh", "Hf", "Hf", "Rh", "Rh", "Rh", "Rh", "Hf", "Hf", "Rh", "Rh", "Rh", "Rh", "Hf", "Hf", "Rh", "Rh", "Hf", "Hf", "Rh", "Rh", "Rh", "Rh", "Hf", "Hf", "Rh", "Rh", "Rh", "Rh", "Hf", "Hf", "Rh", "Rh", "Hf", "Hf", "Rh", "Rh"], "cartesian_positions_angstrom": [[0.0, 2.728, -17.46], [0.0, 8.403, -17.459], [0.0, 5.686, -17.145], [0.0, 0.01, -17.145], [-2.006, 4.25, -15.977], [2.007, 4.25, -15.977], [-2.006, 7.102, -15.945], [2.007, 7.102, -15.945], [0.0, 8.556, -14.769], [0.0, 2.881, -14.769], [0.0, 5.643, -14.382], [0.0, 11.318, -14.382], [-2.006, 6.638, -13.561], [2.007, 6.638, -13.561], [0.001, 4.393, -12.204], [0.001, 10.068, -12.204], [-2.006, 2.892, -11.978], [2.007, 2.892, -11.978], [0.002, 5.68, -10.069], [4.015, 5.68, -10.069], [2.008, 7.113, -9.997], [-2.005, 7.113, -9.997], [0.001, 9.942, -8.043], [0.001, 4.266, -8.043], [-2.006, 2.844, -7.999], [2.008, 2.844, -7.999], [-2.007, 7.095, -6.02], [2.007, 7.095, -6.02], [-4.013, 5.676, -6.02], [0.0, 5.676, -6.02], [0.0, 9.932, -4.013], [0.0, 4.257, -4.013], [-2.007, 8.514, -4.013], [-2.007, 2.838, -4.013], [-2.007, 7.095, -2.007], [2.007, 7.095, -2.007], [-4.013, 5.676, -2.007], [0.0, 5.676, -2.007], [0.0, 9.932, 0.0], [0.0, 4.257, 0.0], [-2.007, 8.514, 0.0], [-2.007, 2.838, 0.0], [-2.007, 7.095, 2.007], [2.007, 7.095, 2.007], [-4.013, 5.676, 2.007], [0.0, 5.676, 2.007], [0.0, 9.932, 4.013], [0.0, 4.257, 4.013], [-2.007, 8.514, 4.013], [-2.007, 2.838, 4.013], [-2.007, 7.095, 6.02], [2.007, 7.095, 6.02], [-4.013, 5.676, 6.02], [0.0, 5.676, 6.02], [0.03, 4.224, 7.966], [-0.042, 9.904, 7.972], [-2.011, 8.428, 8.041], [1.999, 8.546, 8.082], [0.702, 5.33, 10.031], [3.305, 5.332, 10.044], [-2.019, 7.344, 10.341], [1.99, 7.704, 10.43], [0.018, 1.413, 11.591], [-0.049, 7.066, 11.597], [-0.08, 9.533, 11.924], [0.043, 3.886, 11.92], [-2.022, 2.98, 12.845], [1.985, 2.884, 12.979], [-2.03, 5.798, 13.201], [1.995, 5.814, 13.242], [-0.002, 7.177, 14.406], [-0.034, 1.496, 14.411], [-0.023, 10.014, 14.431], [-0.014, 4.341, 14.436], [1.987, 8.542, 15.609], [-2.025, 8.537, 15.637], [-2.024, 5.804, 15.922], [1.986, 5.808, 15.939], [-0.024, 4.77, 17.243], [-0.016, 10.451, 17.241], [-0.024, 1.921, 17.23], [-0.017, 7.597, 17.228], [1.988, 3.685, 18.472], [-2.029, 3.682, 18.472], [1.985, 6.681, 18.86], [-2.026, 6.683, 18.855], [-0.022, 5.235, 19.958], [-0.02, 10.91, 19.958], [-0.02, 2.396, 20.081], [-0.022, 8.072, 20.08], [1.986, 3.836, 21.2], [-2.028, 3.836, 21.199], [1.985, 6.519, 21.579], [-2.028, 6.517, 21.577], [-0.021, 1.93, 22.822], [-0.022, 7.607, 22.822], [-0.021, 4.768, 22.822], [-0.022, 10.444, 22.823], [1.985, 3.021, 24.06], [1.985, 8.696, 24.059], [1.984, 5.701, 24.445], [-2.028, 5.7, 24.445], [-0.022, 7.141, 25.553], [-0.022, 1.465, 25.552], [-0.022, 4.303, 25.692], [-0.022, 9.979, 25.692], [-2.029, 8.549, 26.78], [1.985, 8.548, 26.78], [1.984, 5.867, 27.177], [-2.029, 5.867, 27.176], [-0.022, 4.791, 28.421], [-0.022, 10.467, 28.421], [-0.022, 1.964, 28.397], [-0.022, 7.64, 28.397]]}}, {"contact_face": "(010)", "contact_strains_percent": [1.8, -5.9], "area_angstrom2": 68.3, "formula": "Ge74Hf27Rh50", "electron_barrier_eV": 0.49, "hole_barrier_eV": 0.16, "interface_energy_J_per_m2": 0.51, "rough_electron_barriers_at_the_semiconductors_upper_and_lower_faces_from_the_field_in_its_middle_eV": [0.59, 0.39], "k_mesh": [4, 4, 1], "largest_force_eV_per_angstrom": 0.093, "relaxation_settled": true, "thickest_mixed_layer_angstrom": 1.4, "contact_atoms": 77, "contact_atoms_over_3.6_angstrom_from_the_semiconductors": 49, "structure_from_the_learned_potential": {"lattice_angstrom": [[4.013, 5.676, 0.0], [-8.027, 5.676, 0.0], [-4.014, -1.137, 41.84]], "species": ["Hf", "Hf", "Hf", "Rh", "Rh", "Rh", "Rh", "Hf", "Hf", "Rh", "Rh", "Hf", "Rh", "Ge", "Ge", "Rh", "Ge", "Rh", "Ge", "Ge", "Ge", "Ge", "Ge", "Ge", "Ge", "Ge", "Ge", "Ge", "Ge", "Ge", "Ge", "Ge", "Ge", "Ge", "Ge", "Ge", "Ge", "Ge", "Ge", "Ge", "Ge", "Ge", "Ge", "Ge", "Ge", "Ge", "Ge", "Ge", "Ge", "Ge", "Ge", "Ge", "Ge", "Ge", "Ge", "Ge", "Ge", "Ge", "Ge", "Ge", "Ge", "Ge", "Ge", "Ge", "Ge", "Ge", "Ge", "Ge", "Ge", "Ge", "Ge", "Ge", "Ge", "Ge", "Ge", "Ge", "Ge", "Ge", "Ge", "Ge", "Ge", "Ge", "Ge", "Ge", "Rh", "Rh", "Ge", "Ge", "Ge", "Ge", "Ge", "Rh", "Rh", "Rh", "Hf", "Hf", "Hf", "Rh", "Rh", "Rh", "Rh", "Rh", "Rh", "Hf", "Hf", "Hf", "Rh", "Rh", "Rh", "Hf", "Hf", "Hf", "Rh", "Rh", "Rh", "Rh", "Rh", "Rh", "Hf", "Hf", "Hf", "Rh", "Rh", "Rh", "Rh", "Rh", "Rh", "Hf", "Hf", "Hf", "Rh", "Rh", "Rh", "Hf", "Hf", "Hf", "Rh", "Rh", "Rh", "Rh", "Rh", "Rh", "Hf", "Hf", "Hf", "Rh", "Rh", "Rh", "Rh", "Rh", "Rh"], "cartesian_positions_angstrom": [[0.163, 7.992, -14.739], [1.441, 4.135, -14.76], [-5.245, 5.856, -14.694], [-2.795, 6.924, -14.339], [-1.273, 3.247, -14.33], [-3.912, 10.503, -14.258], [1.714, 6.345, -13.206], [0.299, 1.493, -13.197], [-1.034, 5.625, -12.996], [-5.072, 8.153, -13.006], [-3.524, 4.468, -12.885], [-2.242, 8.936, -12.81], [0.65, 3.879, -11.972], [3.032, 4.662, -11.978], [-1.762, 2.956, -11.891], [-5.92, 5.732, -11.762], [-3.629, 6.645, -11.776], [-0.031, 7.716, -11.582], [-6.328, 7.852, -10.56], [-4.56, 4.172, -10.535], [0.126, 5.5, -10.162], [-7.894, 5.661, -10.051], [-1.896, 7.072, -10.047], [-1.952, 1.429, -9.87], [-6.001, 8.506, -8.126], [-4.011, 4.237, -8.093], [-3.98, 9.927, -8.032], [0.032, 4.282, -8.001], [-2.005, 8.479, -8.001], [-1.981, 2.893, -7.944], [-2.007, 7.095, -6.02], [-6.02, 7.095, -6.02], [2.007, 7.095, -6.02], [-4.013, 5.676, -6.02], [-8.027, 5.676, -6.02], [0.0, 5.676, -6.02], [-4.013, 4.257, -4.013], [-4.013, 9.932, -4.013], [0.0, 4.257, -4.013], [-2.007, 8.514, -4.013], [-6.02, 8.514, -4.013], [-2.007, 2.838, -4.013], [-2.007, 7.095, -2.007], [-6.02, 7.095, -2.007], [2.007, 7.095, -2.007], [-4.013, 5.676, -2.007], [-8.027, 5.676, -2.007], [0.0, 5.676, -2.007], [-4.013, 4.257, 0.0], [-4.013, 9.932, 0.0], [0.0, 4.257, 0.0], [-2.007, 8.514, 0.0], [-6.02, 8.514, 0.0], [-2.007, 2.838, 0.0], [-2.007, 7.095, 2.007], [-6.02, 7.095, 2.007], [2.007, 7.095, 2.007], [-4.013, 5.676, 2.007], [-8.027, 5.676, 2.007], [0.0, 5.676, 2.007], [-4.013, 4.257, 4.013], [-4.013, 9.932, 4.013], [0.0, 4.257, 4.013], [-2.007, 8.514, 4.013], [-6.02, 8.514, 4.013], [-2.007, 2.838, 4.013], [-2.007, 7.095, 6.02], [-6.02, 7.095, 6.02], [2.007, 7.095, 6.02], [-4.013, 5.676, 6.02], [-8.027, 5.676, 6.02], [0.0, 5.676, 6.02], [-2.005, 8.511, 7.999], [-3.987, 9.902, 7.993], [-4.012, 4.243, 8.021], [1.994, 2.85, 8.046], [-1.99, 2.841, 8.06], [-0.014, 4.281, 8.124], [2.216, 6.869, 9.931], [-4.022, 5.715, 9.986], [-6.079, 7.098, 10.046], [-0.275, 5.829, 10.142], [-2.236, 7.494, 10.241], [-3.774, 10.926, 10.247], [-1.051, 3.552, 10.928], [-3.06, 9.186, 11.928], [-4.657, 4.35, 12.058], [-5.384, 8.316, 12.148], [-0.732, 1.546, 12.312], [-2.181, 5.162, 12.324], [0.874, 6.334, 12.343], [2.723, 4.877, 13.196], [-2.779, 2.932, 13.209], [-3.964, 6.66, 13.275], [0.105, 3.88, 13.57], [-6.637, 5.748, 13.586], [-1.375, 7.699, 13.588], [-3.311, 9.101, 14.74], [-5.965, 8.145, 14.744], [-0.605, 1.564, 14.785], [-1.901, 5.283, 14.796], [-4.636, 4.364, 14.815], [0.712, 6.248, 14.852], [2.769, 4.838, 15.934], [-3.908, 6.746, 15.936], [-2.583, 2.965, 15.964], [-6.732, 5.751, 16.268], [-1.375, 7.644, 16.294], [-0.015, 3.855, 16.314], [0.307, 6.112, 17.604], [-5.05, 4.224, 17.576], [-6.376, 7.984, 17.577], [-1.028, 1.374, 17.574], [-2.362, 5.166, 17.59], [-3.702, 8.95, 17.568], [2.001, 4.568, 18.806], [-3.347, 2.697, 18.816], [-4.675, 6.473, 18.816], [-7.532, 5.464, 19.21], [-0.833, 3.566, 19.217], [-2.177, 7.366, 19.22], [1.205, 2.167, 20.307], [-0.142, 5.951, 20.317], [-5.485, 4.064, 20.308], [-1.472, 1.216, 20.436], [-2.81, 5.003, 20.442], [-4.15, 8.798, 20.434], [1.83, 4.521, 21.533], [-3.512, 2.623, 21.538], [-4.843, 6.421, 21.53], [-7.351, 5.536, 21.923], [-0.668, 3.618, 21.941], [-2.01, 7.429, 21.94], [-1.034, 1.358, 23.179], [-2.352, 5.167, 23.16], [-3.706, 8.966, 23.163], [0.304, 6.1, 23.189], [-5.032, 4.231, 23.169], [-6.373, 8.003, 23.171], [2.61, 4.781, 24.428], [-2.721, 2.914, 24.401], [-4.039, 6.708, 24.39], [-6.562, 5.816, 24.776], [0.112, 3.876, 24.811], [-1.201, 7.728, 24.792], [-0.601, 1.507, 25.906], [-1.882, 5.36, 25.867], [-3.239, 9.125, 25.902], [0.798, 6.241, 26.07], [-4.594, 4.474, 26.105], [-5.94, 8.098, 26.074]]}, "structure_relaxed_in_r2scan": {"lattice_angstrom": [[4.013, 5.676, 0.0], [-8.027, 5.676, 0.0], [-4.015, -1.147, 41.831]], "species": ["Hf", "Hf", "Hf", "Rh", "Rh", "Rh", "Rh", "Hf", "Hf", "Rh", "Rh", "Hf", "Rh", "Ge", "Ge", "Rh", "Ge", "Rh", "Ge", "Ge", "Ge", "Ge", "Ge", "Ge", "Ge", "Ge", "Ge", "Ge", "Ge", "Ge", "Ge", "Ge", "Ge", "Ge", "Ge", "Ge", "Ge", "Ge", "Ge", "Ge", "Ge", "Ge", "Ge", "Ge", "Ge", "Ge", "Ge", "Ge", "Ge", "Ge", "Ge", "Ge", "Ge", "Ge", "Ge", "Ge", "Ge", "Ge", "Ge", "Ge", "Ge", "Ge", "Ge", "Ge", "Ge", "Ge", "Ge", "Ge", "Ge", "Ge", "Ge", "Ge", "Ge", "Ge", "Ge", "Ge", "Ge", "Ge", "Ge", "Ge", "Ge", "Ge", "Ge", "Ge", "Rh", "Rh", "Ge", "Ge", "Ge", "Ge", "Ge", "Rh", "Rh", "Rh", "Hf", "Hf", "Hf", "Rh", "Rh", "Rh", "Rh", "Rh", "Rh", "Hf", "Hf", "Hf", "Rh", "Rh", "Rh", "Hf", "Hf", "Hf", "Rh", "Rh", "Rh", "Rh", "Rh", "Rh", "Hf", "Hf", "Hf", "Rh", "Rh", "Rh", "Rh", "Rh", "Rh", "Hf", "Hf", "Hf", "Rh", "Rh", "Rh", "Hf", "Hf", "Hf", "Rh", "Rh", "Rh", "Rh", "Rh", "Rh", "Hf", "Hf", "Hf", "Rh", "Rh", "Rh", "Rh", "Rh", "Rh"], "cartesian_positions_angstrom": [[0.127, 7.982, -14.727], [1.409, 4.136, -14.741], [-5.263, 5.84, -14.68], [-2.806, 6.943, -14.345], [-1.322, 3.247, -14.328], [-3.909, 10.487, -14.255], [1.704, 6.336, -13.223], [0.266, 1.486, -13.187], [-1.057, 5.619, -12.986], [-5.081, 8.16, -13.063], [-3.552, 4.468, -12.843], [-2.219, 8.922, -12.764], [0.681, 3.875, -11.966], [3.031, 4.661, -11.971], [-1.731, 3.0, -11.839], [-5.929, 5.738, -11.775], [-3.651, 6.675, -11.76], [-0.029, 7.717, -11.598], [-6.365, 7.823, -10.525], [-4.553, 4.182, -10.507], [0.174, 5.517, -10.184], [-7.891, 5.675, -10.039], [-1.913, 7.088, -10.049], [-1.921, 1.447, -9.867], [-6.013, 8.505, -8.113], [-4.028, 4.216, -8.065], [-3.992, 9.931, -8.028], [0.017, 4.3, -8.011], [-2.025, 8.481, -7.991], [-1.981, 2.892, -7.936], [-2.007, 7.095, -6.02], [-6.02, 7.095, -6.02], [2.007, 7.095, -6.02], [-4.013, 5.676, -6.02], [-8.027, 5.676, -6.02], [0.0, 5.676, -6.02], [-4.013, 4.257, -4.013], [-4.013, 9.932, -4.013], [0.0, 4.257, -4.013], [-2.007, 8.514, -4.013], [-6.02, 8.514, -4.013], [-2.007, 2.838, -4.013], [-2.007, 7.095, -2.007], [-6.02, 7.095, -2.007], [2.007, 7.095, -2.007], [-4.013, 5.676, -2.007], [-8.027, 5.676, -2.007], [0.0, 5.676, -2.007], [-4.013, 4.257, 0.0], [-4.013, 9.932, 0.0], [0.0, 4.257, 0.0], [-2.007, 8.514, 0.0], [-6.02, 8.514, 0.0], [-2.007, 2.838, 0.0], [-2.007, 7.095, 2.007], [-6.02, 7.095, 2.007], [2.007, 7.095, 2.007], [-4.013, 5.676, 2.007], [-8.027, 5.676, 2.007], [0.0, 5.676, 2.007], [-4.013, 4.257, 4.013], [-4.013, 9.932, 4.013], [0.0, 4.257, 4.013], [-2.007, 8.514, 4.013], [-6.02, 8.514, 4.013], [-2.007, 2.838, 4.013], [-2.007, 7.095, 6.02], [-6.02, 7.095, 6.02], [2.007, 7.095, 6.02], [-4.013, 5.676, 6.02], [-8.027, 5.676, 6.02], [0.0, 5.676, 6.02], [-2.02, 8.494, 7.991], [-3.984, 9.904, 7.971], [-4.036, 4.235, 8.001], [1.999, 2.852, 8.038], [-2.01, 2.847, 8.045], [-0.012, 4.273, 8.104], [2.222, 6.831, 9.907], [-4.019, 5.706, 9.943], [-6.064, 7.092, 10.025], [-0.289, 5.839, 10.16], [-2.255, 7.478, 10.235], [-3.744, 10.929, 10.217], [-1.069, 3.576, 10.946], [-3.076, 9.182, 11.932], [-4.669, 4.379, 12.028], [-5.368, 8.332, 12.117], [-0.713, 1.528, 12.267], [-2.228, 5.163, 12.307], [0.92, 6.327, 12.333], [2.742, 4.868, 13.229], [-2.758, 2.937, 13.231], [-3.947, 6.693, 13.278], [0.1, 3.869, 13.553], [-6.622, 5.768, 13.588], [-1.354, 7.724, 13.572], [-3.294, 9.107, 14.738], [-5.943, 8.147, 14.731], [-0.636, 1.559, 14.761], [-1.908, 5.292, 14.762], [-4.617, 4.363, 14.824], [0.725, 6.248, 14.848], [2.777, 4.842, 15.953], [-3.905, 6.754, 15.955], [-2.583, 2.962, 15.982], [-6.708, 5.768, 16.287], [-1.351, 7.638, 16.298], [-0.003, 3.846, 16.295], [0.318, 6.102, 17.604], [-5.045, 4.22, 17.577], [-6.37, 8.005, 17.585], [-1.016, 1.378, 17.566], [-2.353, 5.168, 17.564], [-3.694, 8.953, 17.564], [2.009, 4.584, 18.813], [-3.352, 2.695, 18.81], [-4.684, 6.476, 18.803], [-7.518, 5.475, 19.203], [-0.829, 3.572, 19.209], [-2.168, 7.364, 19.199], [1.195, 2.171, 20.3], [-0.145, 5.948, 20.306], [-5.49, 4.059, 20.292], [-1.477, 1.221, 20.432], [-2.819, 5.005, 20.432], [-4.152, 8.792, 20.428], [1.845, 4.528, 21.54], [-3.495, 2.625, 21.542], [-4.835, 6.422, 21.529], [-7.36, 5.532, 21.925], [-0.672, 3.623, 21.942], [-2.013, 7.433, 21.924], [-1.04, 1.36, 23.178], [-2.346, 5.173, 23.152], [-3.71, 8.952, 23.157], [0.307, 6.101, 23.195], [-5.032, 4.222, 23.155], [-6.375, 7.999, 23.16], [2.613, 4.776, 24.426], [-2.725, 2.916, 24.404], [-4.046, 6.691, 24.387], [-6.579, 5.798, 24.74], [0.095, 3.867, 24.796], [-1.219, 7.721, 24.775], [-0.615, 1.492, 25.888], [-1.888, 5.351, 25.88], [-3.25, 9.108, 25.892], [0.77, 6.23, 26.075], [-4.605, 4.46, 26.07], [-5.956, 8.084, 26.043]]}}], "notes_on_the_results": {"notes": ["the search could add or remove atoms at the chemical potentials given, as if from a reservoir, and the interface energy includes what that gained; had the two crystals been their only source, with pure elements left over, the same cells would give 0.75 J/m², or less if those elements reacted in turn"]}, "run_times": ["structure search with the learned potential PET-MAD, 2 runs (114 to 151 atoms): 748 to 758 s each on 16 vCPUs (AMD EPYC).", "r²SCAN relaxation in our DFT code, 2 runs (114 to 151 atoms): 196 to 217 s each on 16 vCPUs (AMD EPYC, Intel Xeon).", "r²SCAN single point in our DFT code (114 atoms): 621 s on 16 vCPUs (AMD EPYC).", "r²SCAN single point in our DFT code (151 atoms): 184 s on 60 vCPUs (AMD EPYC)."]}